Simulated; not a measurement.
{"formula": "ZnGaON", "space_group": "P1", "property": "electric field gradients and quadrupole couplings", "method": {"name": "r²SCAN", "program": "dft", "known_error": "In our tests on 74 crystals, 83 quadrupole couplings of various elements lay typically 10% from the measured ones, and within 25% four times in five, though small ones can be far off."}, "notes": ["The gradients are for atoms at rest. Vzz is the tensor's principal value of largest size. A coupling is the size of eQVzz/h, for the isotope's tabulated quadrupole moment Q (Stone, IAEA, INDC(NDS)-0833, 2021). A site's number counts its element's sites in the structure's order."], "caution": "Some of these results are doubtful; see the notes after them.", "values": {"sites": {"Zn1": {"Vzz_1e21_V_per_m2": 11.2, "asymmetry": 0.6, "isotope": "67Zn", "quadrupole_coupling_size_MHz": 33.0, "highest_NQR_line_MHz": 9.35}, "Zn2": {"Vzz_1e21_V_per_m2": 8.41, "asymmetry": 0.08, "isotope": "67Zn", "quadrupole_coupling_size_MHz": 24.8, "highest_NQR_line_MHz": 7.43}, "Zn3": {"Vzz_1e21_V_per_m2": 9.0, "asymmetry": 0.91, "isotope": "67Zn", "quadrupole_coupling_size_MHz": 26.5, "highest_NQR_line_MHz": 7.13}, "Zn4": {"Vzz_1e21_V_per_m2": 12.7, "asymmetry": 0.02, "isotope": "67Zn", "quadrupole_coupling_size_MHz": 37.3, "highest_NQR_line_MHz": 11.2}, "Zn5": {"Vzz_1e21_V_per_m2": 5.52, "asymmetry": 0.47, "isotope": "67Zn", "quadrupole_coupling_size_MHz": 16.3, "highest_NQR_line_MHz": 4.69}, "Zn6": {"Vzz_1e21_V_per_m2": 9.77, "asymmetry": 0.71, "isotope": "67Zn", "quadrupole_coupling_size_MHz": 28.8, "highest_NQR_line_MHz": 8.0}, "Zn7": {"Vzz_1e21_V_per_m2": -5.29, "asymmetry": 0.5, "isotope": "67Zn", "quadrupole_coupling_size_MHz": 15.6, "highest_NQR_line_MHz": 4.48}, "Zn8": {"Vzz_1e21_V_per_m2": 10.8, "asymmetry": 0.81, "isotope": "67Zn", "quadrupole_coupling_size_MHz": 31.8, "highest_NQR_line_MHz": 8.69}, "Ga1": {"Vzz_1e21_V_per_m2": -6.18, "asymmetry": 0.2, "Vzz_axis": "towards a neighbouring N", "isotope": "69Ga", "quadrupole_coupling_size_MHz": 25.6, "highest_NQR_line_MHz": 12.9}, "Ga2": {"Vzz_1e21_V_per_m2": -10.2, "asymmetry": 0.88, "Vzz_axis": "at 13° to its shortest bond (to N)", "isotope": "69Ga", "quadrupole_coupling_size_MHz": 42.1, "highest_NQR_line_MHz": 23.6}, "Ga3": {"Vzz_1e21_V_per_m2": -9.17, "asymmetry": 0.19, "Vzz_axis": "towards a neighbouring N", "isotope": "69Ga", "quadrupole_coupling_size_MHz": 37.9, "highest_NQR_line_MHz": 19.1}, "Ga4": {"Vzz_1e21_V_per_m2": -11.1, "asymmetry": 0.47, "Vzz_axis": "at 30° to its shortest bond (to N)", "isotope": "69Ga", "quadrupole_coupling_size_MHz": 45.9, "highest_NQR_line_MHz": 23.8}, "Ga5": {"Vzz_1e21_V_per_m2": 9.21, "asymmetry": 1.0, "isotope": "69Ga", "quadrupole_coupling_size_MHz": 38.1, "highest_NQR_line_MHz": 22.0}, "Ga6": {"Vzz_1e21_V_per_m2": -7.2, "asymmetry": 0.08, "Vzz_axis": "towards a neighbouring N", "isotope": "69Ga", "quadrupole_coupling_size_MHz": 29.8, "highest_NQR_line_MHz": 14.9}, "Ga7": {"Vzz_1e21_V_per_m2": -12.2, "asymmetry": 0.48, "Vzz_axis": "at 26° to its shortest bond (to N)", "isotope": "69Ga", "quadrupole_coupling_size_MHz": 50.5, "highest_NQR_line_MHz": 26.2}, "Ga8": {"Vzz_1e21_V_per_m2": 7.21, "asymmetry": 0.63, "Vzz_axis": "at 78° to its shortest bond (to N)", "isotope": "69Ga", "quadrupole_coupling_size_MHz": 29.8, "highest_NQR_line_MHz": 15.9}, "O1": {"Vzz_1e21_V_per_m2": -6.02, "asymmetry": 0.23, "isotope": "17O", "quadrupole_coupling_size_MHz": 3.73, "highest_NQR_line_MHz": 1.11}, "O2": {"Vzz_1e21_V_per_m2": -4.5, "asymmetry": 0.99, "isotope": "17O", "quadrupole_coupling_size_MHz": 2.78, "highest_NQR_line_MHz": 0.738}, "O3": {"Vzz_1e21_V_per_m2": -1.43, "asymmetry": 0.92, "isotope": "17O", "quadrupole_coupling_size_MHz": 0.886, "highest_NQR_line_MHz": 0.237}, "O4": {"Vzz_1e21_V_per_m2": -3.61, "asymmetry": 0.9, "isotope": "17O", "quadrupole_coupling_size_MHz": 2.24, "highest_NQR_line_MHz": 0.601}, "O5": {"Vzz_1e21_V_per_m2": -4.76, "asymmetry": 0.98, "isotope": "17O", "quadrupole_coupling_size_MHz": 2.95, "highest_NQR_line_MHz": 0.783}, "O6": {"Vzz_1e21_V_per_m2": -2.31, "asymmetry": 0.75, "isotope": "17O", "quadrupole_coupling_size_MHz": 1.43, "highest_NQR_line_MHz": 0.394}, "O7": {"Vzz_1e21_V_per_m2": 3.26, "asymmetry": 0.99, "isotope": "17O", "quadrupole_coupling_size_MHz": 2.02, "highest_NQR_line_MHz": 0.534}, "O8": {"Vzz_1e21_V_per_m2": -2.15, "asymmetry": 0.92, "isotope": "17O", "quadrupole_coupling_size_MHz": 1.33, "highest_NQR_line_MHz": 0.357}, "N1": {"Vzz_1e21_V_per_m2": -2.32, "asymmetry": 0.76, "isotope": "14N", "quadrupole_coupling_size_MHz": 1.15, "highest_NQR_line_MHz": 1.08}, "N2": {"Vzz_1e21_V_per_m2": 3.13, "asymmetry": 0.31, "isotope": "14N", "quadrupole_coupling_size_MHz": 1.54, "highest_NQR_line_MHz": 1.28}, "N3": {"Vzz_1e21_V_per_m2": 1.93, "asymmetry": 0.96, "isotope": "14N", "quadrupole_coupling_size_MHz": 0.954, "highest_NQR_line_MHz": 0.944}, "N4": {"Vzz_1e21_V_per_m2": -0.87, "asymmetry": 0.72, "isotope": "14N", "quadrupole_coupling_size_MHz": 0.432, "highest_NQR_line_MHz": 0.402}, "N5": {"Vzz_1e21_V_per_m2": 1.65, "asymmetry": 0.74, "isotope": "14N", "quadrupole_coupling_size_MHz": 0.814, "highest_NQR_line_MHz": 0.761}, "N6": {"Vzz_1e21_V_per_m2": -2.44, "asymmetry": 0.8, "isotope": "14N", "quadrupole_coupling_size_MHz": 1.21, "highest_NQR_line_MHz": 1.15}, "N7": {"Vzz_1e21_V_per_m2": -1.14, "asymmetry": 0.88, "isotope": "14N", "quadrupole_coupling_size_MHz": 0.566, "highest_NQR_line_MHz": 0.549}, "N8": {"Vzz_1e21_V_per_m2": -1.65, "asymmetry": 0.78, "isotope": "14N", "quadrupole_coupling_size_MHz": 0.817, "highest_NQR_line_MHz": 0.772}}}, "structure": {"cell": {"a": 6.443, "b": 6.447, "c": 10.402, "alpha": 89.97, "beta": 89.87, "gamma": 60.15}, "sites": [["Zn", "1a", 0, 0, 0], ["Zn", "1a", 0.01, 0.495, 0.0006], ["Zn", "1a", 0.1656, 0.6671, 0.7613], ["Zn", "1a", 0.1763, 0.1584, 0.7565], ["Zn", "1a", 0.504, 0.4891, 0.5204], ["Zn", "1a", 0.515, 0.4848, 0.0039], ["Zn", "1a", 0.6721, 0.6709, 0.2674], ["Zn", "1a", 0.68, 0.6665, 0.7565], ["Ga", "1a", 0.0067, 0.9952, 0.5211], ["Ga", "1a", 0.0177, 0.4921, 0.526], ["Ga", "1a", 0.1774, 0.6577, 0.2727], ["Ga", "1a", 0.1878, 0.1572, 0.2701], ["Ga", "1a", 0.508, 0.0033, 0.5213], ["Ga", "1a", 0.5133, 0.0011, 0.0144], ["Ga", "1a", 0.6698, 0.1567, 0.2716], ["Ga", "1a", 0.6798, 0.1506, 0.7629], ["O", "1a", 0.0117, 0.9937, 0.2117], ["O", "1a", 0.023, 0.4868, 0.2086], ["O", "1a", 0.1789, 0.663, 0.9648], ["O", "1a", 0.1894, 0.1532, 0.9664], ["O", "1a", 0.5035, 0.4884, 0.2121], ["O", "1a", 0.5154, 0.482, 0.7115], ["O", "1a", 0.6671, 0.6758, 0.9656], ["O", "1a", 0.6828, 0.6664, 0.4582], ["N", "1a", 0.0003, 0.9994, 0.7027], ["N", "1a", 0.0106, 0.4914, 0.7051], ["N", "1a", 0.1664, 0.6671, 0.4521], ["N", "1a", 0.1753, 0.1617, 0.452], ["N", "1a", 0.5058, 0.0029, 0.201], ["N", "1a", 0.5109, 0.9991, 0.701], ["N", "1a", 0.6705, 0.157, 0.9498], ["N", "1a", 0.6819, 0.1536, 0.4511]], "relaxed_in": "r²SCAN", "starting_structure": "a calculated one from the Open Quantum Materials Database"}, "ground_state": {"method": "r²SCAN", "program": "dft", "energy_above_hull_meV_per_atom": 91, "magnetic_order": "none"}, "notes_on_the_results": {"notes": ["By Löwdin's projections, Ga2's p orbital along the axis of Vzz holds 0.52 electrons, and the two across it 0.47 each on average; Ga4's p orbital along the axis of Vzz holds 0.51 electrons, and the two across it 0.43 each on average; Ga7's p orbital along the axis of Vzz holds 0.51 electrons, and the two across it 0.43 each on average. These counts move charge from anions to cations, so they compare only between sites with like neighbours, and to about 0.03 electron. In our tests an imbalance of under 0.2 electron followed the gradient poorly.", "At Zn1, Zn2, Zn3, Zn4, Zn5, Zn6, Zn7, Zn8, O1, O2, O3, O4, O5, O6, O7, O8, N1, N2, N3, N4, N5, N6, N7 and N8, a coarser mesh of k-points may change the gradient by up to a quarter, or by 0.04 × 10²¹ V/m² where it is small.", "Where the asymmetry is near 1, Vzz's sign and axis say little.", "The remaining notes are on the crystal's structure and ground state.", "The crystal lies 91 meV per atom above another structure of this formula, one from our own calculations in space group P3m1.", "The ground state's bands, in r²SCAN, touch or overlap only slightly, and that functional can close a real gap."]}, "run_times": {"this_property": ["r²SCAN single point with electric field gradients, 2 runs (32 atoms): 79 s (168 k-points) and 1.8 min (320 k-points) on 16 vCPUs (AMD EPYC).", "r²SCAN single point (32 atoms, 256 k-points): 2.2 min on 16 vCPUs (AMD EPYC).", "Together these used 85 vCPU-minutes."]}}